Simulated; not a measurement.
{"guest": "Hf", "face": "tetragonal MoSi₂(110)", "about": "Hf in place of Si, from the face inwards. That bears on whether it gathers at the face of a growing film of MoSi2, or is buried in it. The face was cut from the crystal with a = 3.22, c = 7.87 Å, with Mo and Si outermost.", "method": "Plane-wave PAW DFT in VASP 6.6.1, with its usual datasets at 450 eV. rev-vdW-DF2 made the structures, from the proposals of the learned potential PET-MAD. RPBE, BEEF-vdW and r²SCAN+rVV10 are single points on those, with all lengths scaled to each one's own lattice. The face is an ideal one, in a small cell with no other defect, and energies are electronic unless they say otherwise. The slab is Mo18Si36, 11.4 Å thick with its lowest 18 atoms held, in a cell of 0.54 nm² by 24.9 Å. Its k-mesh is 3×3 for structures and 5×5 for energies, which are extrapolated from a Gaussian smearing of 0.2 eV, and have a dipole correction. The slab's runs have no spin, and each state was tested for a magnet from one start in rev-vdW-DF2. Against rev-vdW-DF2's, lengths are +0.5% in RPBE, +0.0% in BEEF-vdW, -0.5% in r²SCAN+rVV10. The guest is counted from solid Hf, and the atom that it replaces from solid Si, which needn't be in equilibrium with this compound.", "search": "One Si atom was replaced in each of 3 of its planes. At each site, PET-MAD relaxed 32 starts up to 1.5 Å off the site, and DFT the lowest one or two that stayed within 2.4 Å of it and left the other atoms on theirs. Any structure in which whole planes of the film had slid was set aside, even if lower, since these values are for the unfaulted film. The guest may be lower between the atoms, on top of the face, or where a neighbour has filled the site, none of which is sought here, and nor is any barrier.", "known_errors": ["Our check against measurements, mostly quoted ones, had only lone atoms in pure metals, with no halogen and only two on a lattice site. It added the interstitials' zero-point energies. For the deepest H's energy against the enthalpy of solution in the bulk, in 14 cases (H), rev-vdW-DF2 was off by a mean 0.11 eV (24% of their mean size), and by 21% in the changes between them, which met our mark. The first figure is 42% in RPBE, 52% in BEEF-vdW and 23% in r²SCAN+rVV10. For the face's state against the deepest, beside the enthalpy of segregation, in 15 cases (C, S, Si and H), rev-vdW-DF2 was off by a mean 0.29 eV (23% of their mean size), and by 56% in the changes between them, which missed our mark. The first figure is 25% in RPBE, 25% in BEEF-vdW and 30% in r²SCAN+rVV10. Those on a lattice site were off by 0.70 eV (50%) and 0.75 eV (79%), against measurements that we had marked beforehand as weak.", "In random samples, the differences between a case's states and tops moved by a mean 0.01 eV (1% of their mean size) and at most 0.10 eV, in 174 cases, with two more k-points each way in rev-vdW-DF2. Lone atoms' formation energies then moved by a mean 0.01 eV (1% of their mean size) and at most 0.14 eV, in 171 cases. The Bader charges' grid wasn't tested.", "Our DFT code, a second code with its own datasets, differed on the energies between states and tops by a mean 0.02 eV (1% of their mean size) and at most 0.14 eV, in 122 cases, and in r²SCAN+rVV10 by a mean 0.02 eV (1% of their mean size) and at most 0.15 eV, in 122 cases. It didn't repeat the formation energies.", "On lattice sites, a larger slab moved those differences in rev-vdW-DF2 by a mean 0.11 eV (13% of their mean size) and at most 0.53 eV, in 18 cases, and the formation energies by a mean 0.09 eV (5% of their mean size) and at most 0.59 eV, in 20 cases.", "Between the atoms, a larger slab moved those differences in rev-vdW-DF2 by a mean 0.08 eV (4% of their mean size) and at most 0.37 eV, in 9 cases, and the formation energies by a mean 0.05 eV (4% of their mean size) and at most 0.20 eV, in 9 cases.", "With three times the starts, on the same potential, 1 of 119 states and 1 of 15 tops were new or over 0.05 eV lower."], "sites": [{"site_under_the_outermost_atoms_Å": 0.0, "the_guest_lies": "in the site", "formation_energy_eV": {"rev-vdW-DF2": 0.03, "RPBE": 0.09, "BEEF-vdW": 0.11, "r²SCAN+rVV10": 0.1, "range": "0.08 eV, of values near zero", "signs": "too near zero to tell"}, "energy_over_that_at_4.5_Å_eV": {"rev-vdW-DF2": -1.48, "RPBE": -1.52, "BEEF-vdW": -1.52, "r²SCAN+rVV10": -1.51, "range": "0.04 eV, 3% of their mean size", "signs": "agree"}, "in_rev-vdW-DF2": {"move_off_the_site_Å": 0.26, "height_over_the_clean_face's_outermost_atoms_Å": 0.25, "nearest_neighbours_Å": {"Si": [2.63, 2.65, 2.65, 2.82], "Mo": [2.7, 2.75, 2.75, 2.88]}, "bader_charge_e": 1.18, "largest_move_of_a_film_atom_Å": 0.12, "it_and_its_neighbours_Å": "Hf 0.00 0.00 0.25; Si 1.31 -2.28 0.11; Si -2.65 0.01 0.11; Si 1.32 2.30 0.11; Mo -1.34 2.32 -0.13; Mo -1.34 -2.38 -0.09; Mo 2.73 -0.03 -0.09; Si -0.65 1.12 -2.26; Mo 0.68 -1.19 -2.29"}}, {"site_under_the_outermost_atoms_Å": 2.3, "the_guest_lies": "in the site", "formation_energy_eV": {"rev-vdW-DF2": 1.32, "RPBE": 1.44, "BEEF-vdW": 1.44, "r²SCAN+rVV10": 1.46, "range": "0.14 eV, 10% of their mean size", "signs": "agree"}, "energy_over_that_at_4.5_Å_eV": {"rev-vdW-DF2": -0.19, "RPBE": -0.18, "BEEF-vdW": -0.19, "r²SCAN+rVV10": -0.16, "range": "0.03 eV, 17% of their mean size", "signs": "agree"}, "in_rev-vdW-DF2": {"move_off_the_site_Å": 0.15, "height_over_the_clean_face's_outermost_atoms_Å": -2.13, "nearest_neighbours_Å": {"Mo": [2.65, 2.67, 2.72, 2.72, 2.83], "Si": [2.68, 2.69, 2.69, 2.77, 2.79, 3.1, 3.1]}, "bader_charge_e": 1.22, "largest_move_of_a_film_atom_Å": 0.32, "it_and_its_neighbours_Å": "Hf 0.00 0.00 -2.13; Mo 0.74 -1.28 0.07; Mo -1.33 2.31 -2.25; Si 1.34 -2.32 -2.22; Si 1.39 2.30 -2.25; Si -2.68 -0.05 -2.25; Mo 2.72 -0.08 -2.30; Mo -1.29 -2.39 -2.30; Si -0.65 1.12 -4.58; Si -0.68 1.18 0.31; Mo 0.70 -1.22 -4.58; Si 1.99 1.00 0.03; Si -1.86 -1.22 0.03"}}, {"site_under_the_outermost_atoms_Å": 4.5, "the_guest_lies": "in the site", "formation_energy_eV": {"rev-vdW-DF2": 1.51, "RPBE": 1.62, "BEEF-vdW": 1.63, "r²SCAN+rVV10": 1.62, "range": "0.12 eV, 8% of their mean size", "signs": "agree"}, "in_rev-vdW-DF2": {"move_off_the_site_Å": 0.1, "height_over_the_clean_face's_outermost_atoms_Å": -4.47, "nearest_neighbours_Å": {"Mo": [2.68, 2.71, 2.72, 2.72, 2.78], "Si": [2.68, 2.68, 2.68, 2.7, 2.73, 3.19, 3.19, 3.24, 3.24]}, "bader_charge_e": 1.23, "largest_move_of_a_film_atom_Å": 0.16, "it_and_its_neighbours_Å": "Hf 0.00 0.00 -4.47; Mo -1.34 2.32 -4.54; Si 1.34 -2.32 -4.51; Si 1.37 2.30 -4.52; Si -2.68 -0.03 -4.52; Si -0.65 1.13 -2.10; Mo 0.72 -1.24 -2.17; Mo 2.72 -0.06 -4.53; Mo -1.31 -2.38 -4.53; Si -0.66 1.14 -6.86; Mo 0.70 -1.21 -6.87; Si 2.00 1.05 -2.22; Si -1.91 -1.21 -2.22; Si 1.98 1.06 -6.79; Si -1.91 -1.19 -6.79"}}], "run_times": ["rev-vdW-DF2 single points on a crystal at several volumes in VASP, 3 runs (2 to 3 atoms): 280 to 444 s each on 16 vCPUs (AMD EPYC, Intel Xeon).", "RPBE single points on a crystal at several volumes in VASP, 3 runs (2 to 3 atoms): 23 to 72 s each on 16 vCPUs (AMD EPYC).", "BEEF-vdW single points on a crystal at several volumes in VASP, 3 runs (2 to 3 atoms): 395 to 454 s each on 16 vCPUs (AMD EPYC).", "r²SCAN+rVV10 single points on a crystal at several volumes in VASP, 3 runs (2 to 3 atoms): 334 to 568 s each on 16 vCPUs (AMD EPYC, Intel Xeon).", "a search with the learned potential PET-MAD, 4 runs (54 atoms): 28 to 58 s each on 16 vCPUs (AMD EPYC, Intel Xeon).", "rev-vdW-DF2 relaxation of a slab in VASP, with the learned potential PET-MAD choosing the steps, 5 runs (54 atoms): 353 to 677 s each on 16 vCPUs (AMD EPYC, Intel Xeon).", "rev-vdW-DF2 single point on a slab in VASP, with Bader's charges by critic2, 4 runs (54 atoms): 416 to 624 s each on 16 vCPUs (AMD EPYC, Intel Xeon).", "RPBE, BEEF-vdW and r²SCAN+rVV10 single points on a slab in VASP, 4 runs (54 atoms): 2,085 to 2,638 s each on 16 vCPUs (AMD EPYC, Intel Xeon).", "rev-vdW-DF2 test for spin in VASP, 4 runs (54 atoms): 1,301 to 5,684 s each on 16 vCPUs (AMD EPYC)."]}